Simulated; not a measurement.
{"formula": "Y3AgAl3Ge2", "space_group": "P-62m", "property": "plasma frequency and Fermi velocity", "method": {"name": "r²SCAN", "program": "The DFT code and BoltzTraP2 26.3.1", "known_error": "In our tests on 28 metals, its plasma frequencies missed the measured ones by 13% in the median and were mostly too high, most of all in the magnets Fe and FeSn, at 1.7 and 2.6 times the measured."}, "notes": ["BoltzTraP2 interpolated the bands from 112 irreducible k-points. The sums over the Fermi surface are at 300 K, without spin–orbit coupling. The plasma frequency is Drude's, unscreened. All electrons are taken to have one mean free path λ, which isn't calculated. Correlations that make electrons heavier are left out."], "values": {"plasma_frequency_eV": 3.31, "rms_fermi_velocity_1e5_m_per_s": 4.73, "resistivity_times_mean_free_path_1e-16_ohm_m2": 22.2, "lowest_plasma_frequency_eV": 2.65, "highest_plasma_frequency_eV": 3.59, "resistivity_times_mean_free_path_along_best_axis_1e-16_ohm_m2": 19.1, "resistivity_times_mean_free_path_along_worst_axis_1e-16_ohm_m2": 32.6}, "structure": {"cell": {"a": 7.042, "c": 4.27}, "sites": [["Y", "3f", 0.4142, 0, 0], ["Ag", "1a", 0, 0, 0], ["Al", "3g", 0.7623, 0, 0.5], ["Ge", "2d", "1/3", "2/3", 0.5]], "relaxed_in": "r²SCAN", "starting_structure": "a calculated one from the Open Quantum Materials Database"}, "ground_state": {"method": "r²SCAN", "program": "dft", "energy_above_hull_meV_per_atom": 0, "magnetic_order": "none"}, "notes_on_the_results": {"notes": ["The plasma frequency is 3.59 eV in the ab plane and 2.65 along c, with a root mean square of 3.31. On their own k-mesh, these sums have 0.38 states per eV and atom at the Fermi level.", "The resistivity times λ is 19.1 × 10⁻¹⁶ Ω m² in the ab plane and 32.6 along c, with a harmonic mean of 22.2."]}, "run_times": {"this_property": ["r²SCAN single point with band energies, 2 runs (9 atoms, 324 k-points): 18 s (bands at 48 k-points) and 24 s (bands at 112 k-points) on 4 vCPUs (AMD EPYC).", "r²SCAN single point with band energies (9 atoms, 324 k-points, bands at 320 k-points): 14 s on 16 vCPUs (AMD EPYC).", "BoltzTraP2, band interpolation and Boltzmann transport, 2 runs (9 atoms, 3 bands): 4 s (48 irreducible k-points) and 4 s (112 irreducible k-points) on 4 vCPUs (AMD EPYC).", "Together these used 7.1 vCPU-minutes."]}}